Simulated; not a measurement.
{"formula": "La5AgS8", "space_group": "I-4", "property": "Raman spectrum", "method": {"name": "harmonic modes at Γ, from force constants, Born charges and Raman tensors by perturbation theory in r²SCAN, with Placzek's formula for a powder's areas at 532 nm and 300 K, off resonance", "program": "The DFT code, with our own scripts for the modes, their symmetries and their areas", "known_error": "In our tests on 40 insulators, half of 110 measured Raman lines were met within 1.4%, and nine in ten within 7%; the line of largest area was the one that is measured strongest in 8 of 10 crystals (whose spectra we took from memory), and no efficiency was set against a measured one."}, "notes": ["Strongest means of largest area. Widths aren't calculated, and a narrow line may stand taller.", "Only a few kinds of bond are examined in naming a mode's motion, so it may also stretch others.", "Stability away from Γ wasn't calculated.", "The remaining notes are on the crystal's structure and ground state.", "r²SCAN puts Cu's and Ag's filled d levels too high, so such a compound's gap is typically 0.6 to 1.1 eV too narrow, and can close."], "caution": "Some of these results are doubtful; see the notes after them.", "values": {"lines_allowed_by_symmetry": 29, "strongest_line_cm-1": 241, "strongest_line_percent_of_area": 18, "strongest_line_efficiency_1e-9_per_cm_per_sr": 290, "total_efficiency_1e-9_per_cm_per_sr": 1600, "lines": [{"frequency_cm-1": 17, "symmetry": "B", "area_percent_of_strongest": null, "kinetic_energy_and_motion": "Ag 87%"}, {"frequency_cm-1": 35, "symmetry": "E", "area_percent_of_strongest": null, "kinetic_energy_and_motion": "Ag 88%"}, {"frequency_cm-1": 74, "symmetry": "A", "area_percent_of_strongest": 18, "kinetic_energy_and_motion": "La 98%"}, {"frequency_cm-1": 79, "symmetry": "B", "area_percent_of_strongest": 9, "kinetic_energy_and_motion": "La 90%"}, {"frequency_cm-1": 84, "symmetry": "E", "area_percent_of_strongest": 6, "kinetic_energy_and_motion": "La 91%"}, {"frequency_cm-1": 88, "symmetry": "A", "area_percent_of_strongest": 14, "kinetic_energy_and_motion": "La 85%"}, {"frequency_cm-1": 102, "symmetry": "B", "area_percent_of_strongest": 2, "kinetic_energy_and_motion": "La 97%"}, {"frequency_cm-1": 105, "symmetry": "E", "area_percent_of_strongest": 59, "kinetic_energy_and_motion": "S 56%, La 44%"}, {"frequency_cm-1": 113, "symmetry": "B", "area_percent_of_strongest": 2, "kinetic_energy_and_motion": "S 56%, La 43%"}, {"frequency_cm-1": 126, "symmetry": "E", "area_percent_of_strongest": 12, "kinetic_energy_and_motion": "La 66%, S 33%"}, {"frequency_cm-1": 135, "symmetry": "A", "area_percent_of_strongest": 27, "kinetic_energy_and_motion": "La 86%"}, {"frequency_cm-1": 144, "symmetry": "E", "area_percent_of_strongest": 29, "kinetic_energy_and_motion": "La 61%, S 39%"}, {"frequency_cm-1": 144, "symmetry": "B", "area_percent_of_strongest": 5, "kinetic_energy_and_motion": "La 53%, S 47%"}, {"frequency_cm-1": 162, "symmetry": "A", "area_percent_of_strongest": 19, "kinetic_energy_and_motion": "S 83%, La 17%"}, {"frequency_cm-1": 180, "symmetry": "A", "area_percent_of_strongest": 93, "kinetic_energy_and_motion": "S 97%; stretches La–S"}, {"frequency_cm-1": 183, "symmetry": "E", "area_percent_of_strongest": 23, "kinetic_energy_and_motion": "S 84%, La 16%; stretches La–S"}, {"frequency_cm-1": 188, "symmetry": "E", "area_percent_of_strongest": 23, "kinetic_energy_and_motion": "S 66%, La 34%; stretches La–S"}, {"frequency_cm-1": 191, "symmetry": "B", "area_percent_of_strongest": 3, "kinetic_energy_and_motion": "S 65%, La 35%; stretches La–S"}, {"frequency_cm-1": 204, "symmetry": "B", "area_percent_of_strongest": 47, "kinetic_energy_and_motion": "S 95%; stretches La–S"}, {"frequency_cm-1": 209, "symmetry": "E", "area_percent_of_strongest": 2, "kinetic_energy_and_motion": "S 89%; stretches La–S"}, {"frequency_cm-1": 217, "symmetry": "A", "area_percent_of_strongest": 4, "kinetic_energy_and_motion": "S 93%; stretches La–S"}, {"frequency_cm-1": 228, "symmetry": "B", "area_percent_of_strongest": 1, "kinetic_energy_and_motion": "S 99%; stretches La–S"}, {"frequency_cm-1": 231, "symmetry": "E", "area_percent_of_strongest": 20, "kinetic_energy_and_motion": "S 97%; stretches La–S"}, {"frequency_cm-1": 241, "symmetry": "A", "area_percent_of_strongest": 100, "kinetic_energy_and_motion": "S 96%"}, {"frequency_cm-1": 246, "symmetry": "B", "area_percent_of_strongest": 3, "kinetic_energy_and_motion": "S 99%; stretches La–S"}, {"frequency_cm-1": 256, "symmetry": "A", "area_percent_of_strongest": 21, "kinetic_energy_and_motion": "S 100%; stretches La–S"}, {"frequency_cm-1": 277, "symmetry": "A", "area_percent_of_strongest": 1, "kinetic_energy_and_motion": "S 100%; stretches La–S"}, {"frequency_cm-1": 284, "symmetry": "E", "area_percent_of_strongest": "<1", "kinetic_energy_and_motion": "S 99%; stretches La–S"}, {"frequency_cm-1": 288, "symmetry": "B", "area_percent_of_strongest": 14, "kinetic_energy_and_motion": "S 100%; stretches La–S"}], "optical_modes_by_where_symmetry_allows_them": {"Raman": "9A", "Raman and infrared": "10B + 10E"}, "mean_electronic_permittivity": 7.36}, "structure": {"cell": {"a": 8.705, "c": 8.793}, "sites": [["Ag", "2a", 0, 0, 0], ["La", "2c", 0, 0.5, 0.25], ["La", "8g", 0.1331, 0.2508, 0.6322], ["S", "8g", 0.0677, 0.319, 0.9534], ["S", "8g", 0.0773, 0.1829, 0.3165]], "relaxed_in": "r²SCAN", "starting_structure": "a calculated one from the Materials Project"}, "ground_state": {"method": "r²SCAN", "program": "dft", "energy_above_hull_meV_per_atom": 28, "magnetic_order": "none"}, "notes_on_the_results": {"notes": ["Its lines under 50 cm⁻¹ aren't counted among the strongest, in the shares or in the efficiencies. They lie close to the laser's own line, and their areas go nearly as the inverse square of an unsure frequency. As calculated, and in percent of the strongest line above 50 cm⁻¹, those areas are 28 at 17 and 6 at 35 cm⁻¹.", "The line at 180 cm⁻¹ is 93% as strong as the strongest, so a small error could make them change places.", "In the vibration at 241 cm⁻¹, with the largest move of an atom taken as 0.1 Å, the first-order changes of length include −0.04 to +0.11 Å for La–S (2.88 to 3.25 Å long, and changing most at 2.88).", "For the three strongest lines above 50 cm⁻¹, the sites with at least 15% of the kinetic energy are: S2 (64%) and S1 (32%) in the A line at 241 cm⁻¹; S1 (51%) and S2 (47%) in the A line at 180 cm⁻¹; S1 (42%), La2 (28%) and La1 (16%) in the E line at 105 cm⁻¹. An element's sites are numbered in the structure's order.", "With a least direct gap of only 2.31 eV in r²SCAN, the Raman strengths are rough, and in our test a gap of 1.2 eV gave ZnO the wrong strongest line. They grow fast as a gap narrows, so any error in the gap shows in them, and a laser of 2.33 eV that is near the real gap, or above it, gives other strengths, by resonance.", "The lowest frequency is too near zero to tell whether the crystal would distort, since for such a vibration a real one under 20 cm⁻¹ can't be told from an imaginary one.", "Polar modes are given at their transverse frequencies, with only the Raman area that is scattered within about 15 cm⁻¹ of those. Their longitudinal and oblique waves scatter at other frequencies, up to 300 cm⁻¹, and are left out of the lines, the total and the shares."]}, "run_times": {"this_property": ["r²SCAN DFPT Γ-point phonons, permittivity and Born charges with their ground state (14 atoms, 45 k-points, further k-points of its own for the field's response): 84 s on 4 vCPUs (AMD EPYC 9R45).", "r²SCAN DFPT Γ-point phonons with their ground state (14 atoms, 192 k-points): 4.8 min on 16 vCPUs (AMD EPYC).", "r²SCAN DFPT Raman tensors and χ⁽²⁾ with their ground state (14 atoms, 3×3×3 k-mesh, further k-points of its own for the field's response): 89 s on 16 vCPUs (AMD EPYC).", "Together these used 1.8 vCPU-hours."]}}